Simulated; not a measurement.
{"formula": "NbFePd4", "space_group": "Cmmm", "property": "relaxed structure and formation energy", "method": {"name": "r²SCAN", "program": "dft", "known_error": "On magnetic metals in our tests, it missed measured formation enthalpies by 0.08 eV per atom and volumes by 2% on average. Its competing phases and elements may have used any of our builds. Put on one zero, their energies agreed within 0.13 meV per atom in nine of ten, but about one magnetic run in fifty ended in another state."}, "notes": ["A learned potential took the relaxation's first steps, and DFT finished it. No distortion of lower symmetry was looked for, except any that an order of spins or orbitals brings, so the crystal may be unstable against one.", "The hull is built from a list of measured and predicted phases of these elements, in the same method. Most of those were relaxed by a learned potential and then loosely by DFT, which in a few left the potential's cell as it was.", "In our tests the cohesive energies of 22 transition metals missed by 0.4 eV per atom on average, and a compound carries its elements' errors in proportion.", "The states at the Fermi level are averaged over about 0.1 eV.", "A label such as Pd1 counts that element's sites, in the structure's order.", "The formation energy is relative to bcc Nb, ferromagnetic bcc Fe and fcc Pd (ferromagnetic in r²SCAN, unlike the real metal; the moments lower that metal by about 10 meV per Pd atom).", "Our list of phases has no other structure of this formula, so none was compared.", "r²SCAN puts the magnetic metals Cr, Fe and Co too low in energy beside many of their compounds, so one that has been made can seem unstable, most of all where that element is among its competing phases. In our tests, the formation energies of CoSb, Co₂P, Zr₂Co, HfCo₂, FeGe, FeSi and Cr₃Si lay about 0.1 to 0.2 eV per atom above measured ones, but those of Pt's alloys with Cr or Fe (CrPt₃, FePt, FePt₃ and Fe₃Pt) lay about as far below.", "r²SCAN can give a metal moments that are too large, or that the real one lacks, and can choose the wrong order."], "caution": "Some of these results are doubtful; see the notes after them.", "structure": {"cell": {"a": 3.91, "b": 11.603, "c": 3.941}, "sites": [["Nb", "2a", 0, 0, 0], ["Fe", "2c", 0.5, 0, 0.5], ["Pd", "4i", 0, 0.3416, 0], ["Pd", "4j", 0, 0.1614, 0.5]], "relaxed_in": "r²SCAN", "before_relaxation": {"source": "a calculated one from the Alexandria database", "space_group": "Cmmm", "cell": {"a": 3.938, "b": 11.731, "c": 3.943}, "sites": [["Nb", "2a", 0, 0, 0], ["Fe", "2c", 0.5, 0, 0.5], ["Pd", "4i", 0, 0.3417, 0], ["Pd", "4j", 0, 0.1617, 0.5]]}}, "values": {"formation_energy_eV_per_atom": -0.268, "energy_above_hull_meV_per_atom": 68, "cohesive_energy_eV_per_atom": 4.85, "band_gap_eV": 0.0, "states_at_fermi_level_per_eV_per_atom": 0.6, "unenhanced_sommerfeld_coefficient_mJ_per_K2_per_mol_of_atoms": 1.41, "density_g_per_cm3": 10.67, "volume_Å3_per_atom": 14.9, "magnetic_order": "ferromagnetic", "kind_of_order_is_decided_in_this_method": false, "net_moment_μB_per_formula_unit": 2.53, "dimensions_of_bonding": 3, "is_polar": false, "nearest_neighbours_Å": {"Nb–Pd": 2.68, "Fe–Pd": 2.69}, "neighbours": {"Nb": "8 Pd (4 at 2.68 and 4 at 2.72 Å) and 4 Fe at 2.78 Å [cuboctahedron]", "Fe": "8 Pd (4 at 2.69 and 4 at 2.71 Å) and 4 Nb at 2.78 Å [cuboctahedron]", "Pd1": "2 Nb at 2.68 Å, 2 Fe at 2.69 Å and 8 Pd (4 at 2.78, 2 at 2.87 and 2 at 2.89 Å) [cuboctahedron]", "Pd2": "2 Fe at 2.71 Å, 2 Nb at 2.72 Å and 8 Pd (4 at 2.78, 2 at 2.84 and 2 at 2.87 Å) [cuboctahedron]"}, "shortest_distances_of_other_pairs_Å": {"Nb–Nb": 3.91, "Fe–Fe": 3.91}, "lowest_mixture_of_other_formulas": [{"formula": "NbPd3", "space_group": "Pmmn", "share_of_atoms": 0.667, "formation_energy_eV_per_atom": -0.442, "structure_is_from": "the Materials Project"}, {"formula": "FePd2", "space_group": "I4/mmm", "share_of_atoms": 0.2, "formation_energy_eV_per_atom": -0.161, "structure_is_from": "Alexandria"}, {"formula": "Fe3Pd", "space_group": "P4/nmm", "share_of_atoms": 0.133, "formation_energy_eV_per_atom": -0.07, "structure_is_from": "our own calculations"}], "energy_above_that_mixture_meV_per_atom": 68}, "notes_on_the_results": {"notes": ["The magnetic order is undecided, since the lowest states are too close to rank with confidence."]}, "run_times": {"relaxation_and_ground_state": ["The learned potential PET-OMat, first guess at the structure, which DFT may not use (6 atoms): 8 s on 4 vCPUs (AMD EPYC).", "r²SCAN single point, 2 runs (6 atoms, spin-polarised): 31 s (120 k-points) and 40 s (324 k-points, light settings) on 4 vCPUs (Intel Xeon).", "r²SCAN relaxation, 2 runs (spin-polarised, 5 steps): 12 s (6 atoms, 400 k-points) and 36 s (12 atoms, 486 k-points) on 16 vCPUs (Intel Xeon).", "r²SCAN single point, 9 runs: from 10 s (6 atoms, 324 k-points, light settings) to 54 s (12 atoms, 189 k-points, spin-polarised, light settings) on 4 vCPUs (Intel Xeon), summing to 4.5 min.", "r²SCAN single point, 4 runs (spin-polarised): from 20 s (12 atoms, 200 k-points, light settings) to 29 s (12 atoms, 486 k-points) on 16 vCPUs (Intel Xeon), summing to 93 s.", "r²SCAN single point with band energies (6 atoms, 972 k-points, bands at 375 k-points, spin-polarised): 50 s on 16 vCPUs (Intel Xeon).", "Together these used 74 vCPU-minutes."]}}